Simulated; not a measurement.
{"formula": "CsTbS2", "space_group": "R-3m", "property": "relaxed structure and formation energy", "method": {"name": "r²SCAN+rVV10", "program": "our DFT code", "known_error": "On compounds with a large volume per atom in our tests, it missed measured formation enthalpies by 0.06 eV per atom and volumes by 1.7% on average. Its competing phases and elements may have used any of our builds. Put on one zero, their energies agreed within 0.13 meV per atom in nine of ten, but about one magnetic run in fifty ended in another state."}, "notes": ["A learned potential took the relaxation's first steps, and DFT finished it. No distortion of lower symmetry was looked for, except any that an order of spins or orbitals brings, so the crystal may be unstable against one.", "The hull is built from a list of measured and predicted phases of these elements, in the same method. Most of those were relaxed by a learned potential and then loosely by DFT, which in a few left the potential's cell as it was.", "Tb is calculated as trivalent, with its 4f electrons held in the core, so their moment and levels are left out. Its PAW file is pslibrary's, regenerated with an added f projector that was set by agreement with VASP.", "Holding 4f in the core leaves false steps in formation energy from one lanthanide to the next. The energy above the hull mostly cancels these steps. A frozen 4f shell overstates the lanthanides' contraction. In our r²SCAN tests against measured cells, insulators' volumes were typically 2% too large with Pr or Nd and 1 to 2% too small with Dy to Tm, against 0.5% too large with Y, La or Lu.", "The gap in r²SCAN+rVV10 is usually too narrow, but the 4f levels that are left out, above all Pr's and Tb's, can really lie inside a wide gap, and make the real one narrower still."], "structure": {"cell": {"a": 4.073, "c": 24.077}, "sites": [["Cs", "3a", 0, 0, 0], ["Tb", "3b", 0, 0, 0.5], ["S", "6c", 0, 0, 0.2279]], "relaxed_in": "r²SCAN+rVV10", "before_relaxation": {"source": "a calculated one from the Materials Project", "space_group": "R-3m", "cell": {"a": 4.095, "c": 24.258}, "sites": [["Cs", "3a", 0, 0, 0], ["Tb", "3b", 0, 0, 0.5], ["S", "6c", 0, 0, 0.2274]]}}, "values": {"formation_energy_eV_per_atom": -2.175, "energy_above_hull_meV_per_atom": 0, "band_gap_eV": 2.4, "gap_is_direct": false, "least_direct_gap_eV": 2.94, "density_g_per_cm3": 5.13, "volume_Å3_per_atom": 28.83, "magnetic_order_without_4f_moments": "none", "dimensions_of_bonding": 3, "is_polar": false, "nearest_neighbours_Å": {"Tb–S": 2.78, "Cs–S": 3.46}, "neighbours": {"Cs": "6 S at 3.46 Å", "Tb": "6 S at 2.78 Å [TbS₆ octahedron, angles 86 to 94°]", "S": "3 Tb at 2.78 Å and 3 Cs at 3.46 Å"}, "lowest_mixture_of_other_formulas": [{"formula": "CsTb5S8", "space_group": "C2/m", "share_of_atoms": 0.7, "formation_energy_eV_per_atom": -2.34, "structure_is_from": "Alexandria"}, {"formula": "Cs2S", "space_group": "Pnma", "share_of_atoms": 0.3, "formation_energy_eV_per_atom": -1.279, "structure_is_from": "the Materials Project"}], "energy_above_that_mixture_meV_per_atom": -154}, "notes_on_the_results": {"notes": ["Through its 6 S, Tb shares edges with 6 Tb. That count leaves out Cs.", "The formation energy is relative to bcc Cs, hcp Tb (taken without spin, though weak 5d moments would lower that metal by about 20 meV per atom in r²SCAN with 4f frozen) and orthorhombic S₈.", "Another structure of this formula, one from the Materials Project in space group P6_3/mmc, lies 3 meV per atom below the crystal, which counts as a tie, and has nearly the same volume.", "The relaxed crystal is itself among the listed phases, one from the Materials Project, and the Materials Project or the COD lists a sample in its space group.", "No moments survive from a start with parallel spins.", "The band gap is indirect, from Γ to the zone-boundary point k = (0, 0.5, 1). The least direct gap lies at the zone-boundary point k = (0, 0.5, 1). Here k is in the reciprocal axes of the conventional cell."]}, "run_times": {"relaxation_and_ground_state": ["The learned potential PET-OMat, first guess at the structure, which DFT may not use (4 atoms): 13 s on 4 vCPUs (AMD EPYC).", "Our DFT code, r²SCAN+rVV10 single point, 2 runs (4 atoms): 7 s (392 k-points) and 8 s (100 k-points, spin-polarised) on 4 vCPUs (AMD EPYC).", "Our DFT code, r²SCAN+rVV10 relaxation (4 atoms, 100 k-points, 5 steps): 8 s on 4 vCPUs (AMD EPYC).", "Our DFT code, r²SCAN+rVV10 single point with band energies, 2 runs (4 atoms, 100 k-points): 7 s (bands at 8 k-points) and 8 s (bands at 68 k-points) on 4 vCPUs (AMD EPYC).", "Together these used 3.4 vCPU-minutes."]}}